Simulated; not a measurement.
{"formula": "LiVO2", "space_group": "R-3m", "property": "relaxed structure and ground state", "method": {"name": "AM05", "program": "VASP 6.6.1", "in_general": "The crystal is relaxed with density functional theory in VASP, a plane-wave PAW code, using AM05, a GGA functional, with spin. DFT starts from a learned potential's guess (PET-MAD or PET-OMat) where that lies near the starting structure, and from the starting structure too where the guess goes far. A few collinear magnetic orders are tried wherever a moment survives, and the relaxation keeps the starting symmetry unless such an order lowers it. All this is at 0 K, for perfectly ordered crystals, without zero-point energy, spin–orbit coupling, a Hubbard U or long-range dispersion forces. VASP gives the energies, forces and stresses, and our own optimiser moves the atoms and the cell, with the stress corrected for the finite cutoff."}, "notes": ["This is the lowest state found from five collinear starts."], "structure": {"cell": {"a": 2.761, "c": 14.942}, "sites": [["Li", "3a", 0, 0, 0], ["V", "3b", 0, 0, 0.5], ["O", "6c", 0, 0, 0.2466]], "relaxed_in": "AM05", "starting_structure": "a calculated one from the Materials Project", "before_relaxation": {"space_group": "R-3m", "cell": {"a": 2.888, "c": 14.577}, "sites": [["Li", "3a", 0, 0, 0], ["V", "3b", 0, 0, 0.5], ["O", "6c", 0, 0, 0.2451]]}}, "values": {"volume_Å3_per_atom": 8.22, "density_g_per_cm3": 4.54, "band_gap_eV": 0.0, "magnetic_order": "none"}, "notes_on_the_results": {"notes": ["Relaxed LiVO₂: space group R-3m, 4 atoms in the primitive cell, 8.22 Å³ per atom, 4.54 g/cm³", "Neighbours: Li has 6 O at 2.05 Å [LiO₆ octahedron, angles 84 to 96°]. V has 6 O at 1.99 Å [VO₆ octahedron]. O has 3 V at 1.99 Å and 3 Li at 2.05 Å. The shortest Li–Li distance is 2.76 Å, V–V 2.76 Å and Li–V 2.96 Å.", "Elemental O couldn't be calculated in AM05, so there is no formation energy.", "Magnetism: no moments.", "Band gap (AM05): none, so it is a metal. The density of states at the Fermi level, averaged over about 0.1 eV, is 0.53 per eV per atom."]}, "run_times": {"this_calculation": ["VASP, AM05 single point, 8 runs: from 13 s (4 atoms, 108 k-points, spin-polarised, light settings) to 2.6 min (8 atoms, 2,000 k-points, spin-polarised) on 16 vCPUs, summing to 9.9 min.", "The learned potential PET-OMat, finite-difference Hessian to precondition DFT's relaxation, 5 runs: from 8 s to 11 s (both of those: 4 atoms) on 4 vCPUs (AMD EPYC), summing to 50 s.", "VASP, AM05 relaxation, 5 runs: from 46 s (4 atoms, 578 k-points, 3 steps) to 4.8 min (4 atoms, 500 k-points, spin-polarised, 6 steps) on 16 vCPUs, summing to 15 min.", "VASP, AM05 single point with band energies (4 atoms, 1,372 k-points, bands at 396 k-points): 58 s on 16 vCPUs (AMD EPYC).", "Together these used 7.1 vCPU-hours."]}}